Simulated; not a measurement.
{"formula": "C10H12Br2O2", "space_group": "P-1", "property": "spin–orbit splittings at the band edges", "method": {"name": "r²SCAN with spin–orbit coupling", "program": "dft", "known_error": "In our tests on 11 semiconductors with no atom heavier than tellurium, r²SCAN's split-off energies were typically 5% under the measured ones (in Carrier and Wei, arXiv:cond-mat/0403409), while its gaps are usually too narrow, and its spin splittings have had only one test against measurement (Sakano et al., arXiv:1205.3005)."}, "notes": ["The bands, and so the gap, were made self-consistent with spin–orbit coupling, with no atom moved.", "The crystal has an inversion, which with time reversal keeps every level twofold, so no band's spins are split.", "Coordinates of k are in the reciprocal axes of the conventional cell.", "The remaining notes are on the crystal's structure and ground state.", "In a crystal of molecules, the gap in r²SCAN+rVV10 was typically 35 to 45% narrower than by G₀W₀ in our tests."], "structure": {"cell": {"a": 4.324, "b": 7.615, "c": 16.263, "alpha": 93.35, "beta": 94.62, "gamma": 97.03}, "sites": [["C", "2i", 0.0236, 0.3126, 0.1955], ["C", "2i", 0.0364, 0.7263, 0.4445], ["C", "2i", 0.228, 0.2819, 0.7184], ["C", "2i", 0.2836, 0.45, 0.227], ["C", "2i", 0.3101, 0.332, 0.3685], ["C", "2i", 0.3265, 0.4101, 0.6655], ["C", "2i", 0.3697, 0.2872, 0.7985], ["C", "2i", 0.3657, 0.6804, 0.0382], ["C", "2i", 0.3899, 0.5792, 0.1738], ["C", "2i", 0.4245, 0.4563, 0.3082], ["H", "2i", 0.0626, 0.1481, 0.5533], ["H", "2i", 0.0374, 0.1781, 0.699], ["H", "2i", 0.0899, 0.7601, 0.7576], ["H", "2i", 0.0601, 0.2905, 0.3608], ["H", "2i", 0.1139, 0.6948, 0.5064], ["H", "2i", 0.149, 0.637, 0.8459], ["H", "2i", 0.2344, 0.7374, 0.4066], ["H", "2i", 0.2273, 0.64, 0.98], ["H", "2i", 0.2875, 0.1859, 0.8384], ["H", "2i", 0.3386, 0.8178, 0.0565], ["H", "2i", 0.3841, 0.3807, 0.4319], ["H", "2i", 0.3876, 0.3305, 0.9682], ["O", "2i", 0.1951, 0.4167, 0.5868], ["O", "2i", 0.2439, 0.5626, 0.0962], ["Br", "2i", 0.1732, 0.1213, 0.1244], ["Br", "2i", 0.4842, 0.0988, 0.3575]], "relaxed_in": "r²SCAN+rVV10", "starting_structure": "a measured one from the Crystallography Open Database"}, "values": {"r²SCAN_gap_without_the_coupling_eV": 2.49, "r²SCAN_gap_with_the_coupling_eV": 2.49, "valence_top_at": "zone-boundary point k = (0.5, 0, −0.5)", "conduction_bottom_at": "zone-boundary point k = (0.5, 0, 0)", "valence_spin_splitting_meV": 0, "valence_spin_splitting_coefficient_α_eV_Å": 0, "conduction_spin_splitting_meV": 0, "conduction_spin_splitting_coefficient_α_eV_Å": 0}, "ground_state": {"method": "r²SCAN+rVV10", "program": "dft", "energy_above_hull_meV_per_atom": 207, "magnetic_order": "none"}, "notes_on_the_results": {"notes": ["Without the coupling, neither edge is a threefold level that lies clear of the other bands, so no split-off energy is given."]}, "run_times": {"this_property": ["r²SCAN single point, 2 runs (52 atoms): 6 s (18 k-points) and 15 s (80 k-points) on 16 vCPUs (AMD EPYC).", "r²SCAN single point with band energies, 3 runs (52 atoms, 18 k-points): from 8 s (bands at 15 k-points) to 22 s (bands at 77 k-points) on 16 vCPUs (AMD EPYC), summing to 42 s.", "r²SCAN+SOC single point with band energies (52 atoms, 18 k-points, with a search for the band edges over many further k-points): 28 s on 16 vCPUs (AMD EPYC).", "Together these used 24 vCPU-minutes."]}}